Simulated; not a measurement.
{"material": "amorphous SiO₂/largely crystalline HfO₂ with an oxide layer of Pb", "family": "dipole layers between amorphous silica and largely crystalline hafnia", "design": {"dopant": "Pb", "codopant": null, "share": 50}, "added_cations_1e14_per_cm2": {"Pb": 7.26}, "method": "Learned potentials made this structure. NEP89 quenched the two films, and PET-MAD relaxed them, and then, with every mass set to 25 u, melted the middle of the stack at 5000 K, held it at 3200 K for 4.5 ps, cooled it to 1400 K in 9 ps and then to 100 K, and relaxed it. r²SCAN at 500 eV (PAW, Γ point, dipole correction) then relaxed it for up to 12 steps, towards 0.12 eV/Å. Atoms tagged 0 stayed where the potentials put them, and those tagged 2 moved as one body. The undoped stacks' and crystalline oxides' values were calculated beforehand in the DFT code, with the same PAW files. A threshold shift is the vacuum step of a blank, which is the same stack with a layer of HfO₂, less this stack's.", "check_against_measurements": "This method missed its check: for six elements, differences between mean shifts were 0.32 V off, where 0.25 was allowed and predicting no change gives 0.44. That supports a large change's direction, and not its size. The other quantities are unchecked. No measured shift was compared for Pb.", "limits": "There is no silicon channel, gate metal or fixed charge, and the layer was put at the interface by hand. The potentials have no explicit long-range electrostatics. PET-MAD's energies favour large dipoles more than r²SCAN's do, so it probably exaggerates differences between layers. The slab's free faces can set its gap. The melt's height is fixed by an assumed volume for each oxide, which the added thickness mostly repeats.", "note": "This is one small glass. Its step scatters from glass to glass by 0.6 to 1.2 V, depending on the layer, so only the mean of many is a prediction. A state's shares are as the DFT code divides it among the atoms, and another division would give other shares.", "zero_of_the_shifts": "The blank only adds HfO₂ to HfO₂, which should shift nothing, yet its vacuum step lies 0.26 ± 0.05 V from that of the stack with no layer, for an unknown cause. So the zero of these shifts is unsure by about that much, and those from the blank were mostly more negative than the measured ones.", "threshold_shift_of_all_cells_V": {"mean": -0.876, "standard_error": 0.071, "cells": 128, "mean_from_the_stack_with_no_layer": -0.611}, "r2SCAN": {"vacuum_step_hafnia_less_silica_eV": -0.421, "slab_gap_eV": 2.499, "highest_filled_state_shares": {"O": 0.73, "Si": 0.01, "Hf": 0.03, "Pb": 0.23}, "lowest_empty_state_shares": {"O": 0.34, "Si": 0.02, "Hf": 0.0, "Pb": 0.64}, "threshold_shift_V": -0.93, "largest_force_left_eV_per_angstrom": 0.432, "dopants": {"Pb": {"effective_coordination_number": 2.73, "oxygen_bond_angstrom": 2.237, "share_of_its_oxygens_on_Si": 0.44, "share_of_its_oxygens_on_Hf": 0.56}}, "Si_O_Si_bridges": 46, "oxygens_on_one_Si": 5, "O_O_bonds": 0}, "structure_from_the_learned_potentials": {"cell_angstrom": [10.5, 10.5, 30.0], "elements": "O O O O Si O O Si O Si O Si O O O O O Si Si O O Si Si Si O Si O O O Si O O O Si Si O O O Si O Si O O Si O Si O O Si O O O O O Si O O O O O O Si O Si Si O O O Si O O Si O O Hf O O O O O Hf O Hf Hf O O O Hf Hf O Hf Hf O O Hf Hf O O O O O O O O O Hf O O Hf Hf O O O O O O O Hf O O O Hf Hf Hf O Hf Hf O O O Hf O O O Hf O O O Hf O Hf O Hf O Pb O O O Pb O Pb O Pb Pb O Pb Pb O Pb O", "tags": "1110101011001110101010100111111101010000011100000000000110011100111100011122121222121121222221111111221212212122121121211121112222122112211121221111111111111111", "positions_angstrom": [[2.521, 6.006, 11.594], [7.572, 8.47, 9.664], [8.45, 3.618, 12.331], [5.884, 2.443, 5.765], [8.534, 2.153, 11.643], [0.564, 1.267, 5.68], [5.957, 4.041, 13.623], [8.22, 1.629, 8.565], [8.571, 6.268, 10.069], [3.764, 5.348, 10.731], [4.979, 0.571, 7.53], [3.121, 4.092, 7.948], [7.174, 1.525, 12.303], [0.425, 9.309, 9.953], [0.821, 4.139, 10.9], [8.508, 2.124, 5.525], [9.973, 1.587, 12.139], [9.2, 8.319, 6.142], [1.292, 8.19, 9.26], [8.0, 7.351, 5.536], [5.727, 1.057, 10.019], [5.835, 0.018, 8.783], [7.885, 9.163, 11.085], [1.862, 1.843, 9.042], [3.276, 1.653, 5.896], [4.306, 7.785, 9.33], [8.388, 2.242, 10.04], [3.209, 5.01, 9.256], [10.351, 6.251, 12.049], [0.986, 5.712, 10.982], [7.794, 5.876, 12.833], [0.864, 6.673, 9.666], [7.012, 6.582, 7.813], [8.781, 6.534, 11.715], [3.934, 6.487, 6.435], [2.856, 8.384, 9.887], [9.583, 1.3, 7.762], [5.411, 6.386, 5.74], [4.66, 1.943, 6.715], [0.157, 7.94, 5.493], [6.974, 6.236, 6.212], [8.94, 10.364, 10.93], [3.095, 1.965, 10.117], [7.531, 4.388, 13.473], [1.915, 0.639, 7.951], [9.534, 1.0, 6.158], [1.792, 3.168, 8.08], [2.84, 7.321, 5.576], [8.152, 7.243, 8.773], [7.395, 0.229, 8.377], [2.162, 9.77, 5.69], [4.149, 7.168, 7.876], [7.429, 4.682, 5.894], [3.195, 5.057, 6.66], [1.643, 8.293, 6.073], [4.572, 1.234, 12.222], [4.762, 6.649, 10.432], [9.048, 9.944, 5.891], [7.467, 2.858, 7.807], [8.53, 8.094, 12.079], [4.304, 3.95, 11.346], [5.98, 0.75, 11.577], [4.41, 3.12, 7.804], [1.981, 0.748, 6.305], [3.569, 2.478, 11.605], [0.642, 1.368, 9.988], [5.21, 9.101, 9.203], [2.538, 2.53, 12.795], [7.337, 3.072, 6.199], [9.196, 7.953, 7.745], [1.437, 8.235, 7.67], [0.104, 0.182, 10.988], [0.461, 7.899, 17.036], [0.44, 8.8, 20.818], [2.21, 0.656, 24.079], [0.458, 7.054, 24.503], [3.925, 7.954, 17.042], [2.214, 9.902, 22.495], [5.815, 3.638, 18.896], [5.711, 9.91, 22.491], [9.209, 0.657, 24.077], [5.711, 7.383, 22.692], [9.246, 10.281, 20.395], [5.71, 0.66, 24.076], [0.461, 6.061, 20.626], [0.497, 3.057, 17.024], [5.71, 2.133, 22.686], [7.455, 2.333, 19.27], [7.462, 8.496, 22.975], [7.461, 4.614, 24.448], [5.71, 5.909, 24.08], [0.462, 3.242, 22.977], [3.962, 4.613, 24.452], [0.423, 3.532, 20.663], [7.45, 7.538, 19.144], [0.491, 2.344, 18.961], [2.187, 9.003, 18.868], [3.98, 3.527, 20.784], [5.693, 6.446, 18.884], [8.923, 3.788, 18.705], [0.461, 4.612, 24.448], [9.211, 7.378, 22.682], [0.476, 0.844, 20.568], [7.464, 7.056, 24.502], [7.454, 8.792, 20.795], [7.461, 3.246, 22.974], [2.211, 7.375, 22.689], [5.72, 8.962, 18.831], [3.959, 8.494, 22.979], [9.204, 4.982, 20.37], [7.461, 9.864, 24.45], [0.459, 9.862, 24.446], [7.504, 3.527, 20.882], [2.211, 2.125, 22.688], [2.211, 1.224, 18.755], [3.98, 8.812, 20.8], [3.958, 7.055, 24.507], [5.695, 4.98, 20.387], [9.212, 2.128, 22.688], [4.064, 2.74, 16.864], [4.007, 0.859, 20.494], [2.234, 4.995, 20.392], [3.96, 3.246, 22.977], [3.964, 7.555, 19.149], [7.474, 0.847, 20.68], [2.23, 10.329, 20.384], [2.21, 5.906, 24.081], [5.71, 4.661, 22.493], [3.96, 1.805, 24.503], [3.962, 9.864, 24.452], [4.064, 2.366, 18.979], [7.46, 1.807, 24.501], [9.208, 9.906, 22.492], [5.829, 1.141, 18.728], [5.726, 10.253, 20.381], [9.212, 4.655, 22.491], [0.46, 1.803, 24.506], [7.474, 7.864, 17.032], [0.469, 7.566, 19.165], [9.212, 9.001, 18.835], [9.21, 5.908, 24.075], [2.374, 3.762, 18.802], [0.462, 8.492, 22.974], [2.213, 4.654, 22.496], [9.203, 9.168, 16.573], [6.436, 9.686, 11.69], [2.211, 6.454, 18.861], [8.107, 4.007, 14.967], [5.716, 9.161, 16.603], [9.198, 1.244, 18.802], [9.492, 4.773, 16.624], [7.468, 6.05, 20.619], [5.844, 2.598, 15.254], [2.924, 9.239, 12.199], [3.953, 6.078, 20.648], [2.442, 4.198, 16.583], [0.58, 3.41, 13.032], [9.229, 6.45, 18.849], [2.184, 9.272, 16.646], [1.088, 10.178, 12.213]]}, "structure_after_r2SCAN": {"cell_angstrom": [10.5, 10.5, 30.0], "elements": "O O O O Si O O Si O Si O Si O O O O O Si Si O O Si Si Si O Si O O O Si O O O Si Si O O O Si O Si O O Si O Si O O Si O O O O O Si O O O O O O Si O Si Si O O O Si O O Si O O Hf O O O O O Hf O Hf Hf O O O Hf Hf O Hf Hf O O Hf Hf O O O O O O O O O Hf O O Hf Hf O O O O O O O Hf O O O Hf Hf Hf O Hf Hf O O O Hf O O O Hf O O O Hf O Hf O Hf O Pb O O O Pb O Pb O Pb Pb O Pb Pb O Pb O", "tags": "1110101011001110101010100111111101010000011100000000000110011100111100011122121222121121222221111111221212212122121121211121112222122112211121221111111111111111", "positions_angstrom": [[2.591, 6.01, 11.593], [7.521, 8.44, 9.662], [8.566, 3.726, 12.232], [5.884, 2.443, 5.765], [8.569, 2.246, 11.594], [0.564, 1.267, 5.68], [6.116, 4.232, 13.396], [8.22, 1.629, 8.565], [8.681, 6.302, 10.028], [3.821, 5.332, 10.722], [4.979, 0.571, 7.53], [3.121, 4.092, 7.948], [7.206, 1.621, 12.242], [0.467, 9.301, 9.959], [0.893, 4.136, 10.868], [8.508, 2.124, 5.525], [9.94, 1.549, 12.119], [9.2, 8.319, 6.142], [1.323, 8.182, 9.256], [8.0, 7.351, 5.536], [5.745, 1.06, 10.014], [5.835, 0.018, 8.783], [7.927, 9.205, 11.017], [1.862, 1.843, 9.042], [3.276, 1.653, 5.896], [4.329, 7.777, 9.33], [8.418, 2.31, 10.0], [3.24, 5.0, 9.258], [10.475, 6.306, 12.025], [1.069, 5.696, 10.954], [7.929, 6.041, 12.747], [0.934, 6.656, 9.64], [7.012, 6.582, 7.813], [8.928, 6.636, 11.644], [3.934, 6.487, 6.435], [2.881, 8.373, 9.89], [9.583, 1.3, 7.762], [5.411, 6.386, 5.74], [4.66, 1.943, 6.715], [0.157, 7.94, 5.493], [6.974, 6.236, 6.212], [8.942, 10.408, 10.749], [3.116, 1.941, 10.096], [7.678, 4.557, 13.364], [1.915, 0.639, 7.951], [9.534, 1.0, 6.158], [1.792, 3.168, 8.08], [2.84, 7.321, 5.576], [8.152, 7.243, 8.773], [7.395, 0.229, 8.377], [2.162, 9.77, 5.69], [4.149, 7.168, 7.876], [7.429, 4.682, 5.894], [3.195, 5.057, 6.66], [1.643, 8.293, 6.073], [4.615, 1.249, 12.218], [4.811, 6.638, 10.416], [9.048, 9.944, 5.891], [7.467, 2.858, 7.807], [8.723, 8.209, 11.974], [4.327, 3.927, 11.337], [6.021, 0.785, 11.569], [4.41, 3.12, 7.804], [1.981, 0.748, 6.305], [3.588, 2.455, 11.582], [0.655, 1.374, 9.994], [5.21, 9.107, 9.209], [2.555, 2.492, 12.768], [7.337, 3.072, 6.199], [9.196, 7.953, 7.745], [1.437, 8.235, 7.67], [0.093, 0.19, 10.971], [1.143, 9.34, 15.849], [1.091, 10.193, 19.618], [2.846, 2.062, 22.904], [1.094, 8.461, 23.329], [4.447, 9.095, 15.852], [2.85, 11.309, 21.32], [6.382, 4.98, 17.759], [6.347, 11.316, 21.317], [9.846, 2.064, 22.902], [6.347, 8.789, 21.518], [9.842, 11.646, 19.206], [6.346, 2.066, 22.901], [1.094, 7.471, 19.493], [1.116, 4.417, 15.896], [6.346, 3.539, 21.511], [8.061, 3.699, 18.084], [8.098, 9.903, 21.8], [8.097, 6.021, 23.274], [6.346, 7.316, 22.906], [1.098, 4.649, 21.802], [4.598, 6.02, 23.277], [1.06, 4.929, 19.531], [8.096, 8.88, 17.95], [1.083, 3.705, 17.863], [2.874, 10.356, 17.709], [4.582, 4.926, 19.667], [6.341, 7.772, 17.68], [9.608, 5.118, 17.608], [1.097, 6.019, 23.274], [9.847, 8.784, 21.508], [1.057, 2.224, 19.442], [8.1, 8.463, 23.328], [8.063, 10.176, 19.6], [8.098, 4.653, 21.8], [2.847, 8.782, 21.514], [6.374, 10.285, 17.513], [4.596, 9.901, 21.804], [9.854, 6.376, 19.228], [8.097, 11.271, 23.276], [1.095, 11.268, 23.271], [8.127, 4.908, 19.696], [2.847, 3.532, 21.513], [2.782, 2.568, 17.68], [4.664, 10.169, 19.605], [4.595, 8.462, 23.332], [6.336, 6.353, 19.213], [9.848, 3.535, 21.513], [4.433, 3.816, 15.89], [4.633, 2.194, 19.372], [2.851, 6.393, 19.237], [4.596, 4.652, 21.802], [4.609, 8.891, 17.956], [8.067, 2.217, 19.47], [2.82, 11.681, 19.235], [2.846, 7.312, 22.906], [6.346, 6.067, 21.319], [4.596, 3.212, 23.328], [4.598, 11.27, 23.278], [4.632, 3.707, 17.97], [8.096, 3.213, 23.326], [9.844, 11.312, 21.318], [6.412, 2.504, 17.542], [6.351, 11.547, 19.134], [9.848, 6.062, 21.316], [1.097, 3.21, 23.332], [8.249, 8.95, 15.854], [1.103, 8.927, 17.977], [9.825, 10.333, 17.655], [9.846, 7.315, 22.9], [2.98, 5.117, 17.676], [1.098, 9.898, 21.8], [2.849, 6.061, 21.321], [9.825, 10.483, 15.367], [6.519, 9.73, 11.707], [2.82, 7.804, 17.691], [8.312, 4.291, 14.84], [6.379, 9.795, 15.064], [9.817, 2.588, 17.63], [9.866, 5.91, 15.526], [8.109, 7.437, 19.437], [5.944, 2.662, 14.899], [2.818, 9.087, 12.233], [4.593, 7.454, 19.455], [3.063, 5.487, 15.456], [0.612, 3.376, 13.04], [9.903, 7.772, 17.668], [2.887, 10.694, 15.535], [1.029, 10.146, 12.229]]}, "run_times": ["melt and quench of 2 cells with the learned potential PET-MAD, 64 runs (160 atoms): 1,930 to 5,071 s each on 4 vCPUs (AMD EPYC, Intel Xeon).", "r²SCAN relaxation, 128 runs (160 atoms): 90 to 915 s each on 16 vCPUs (AMD EPYC, Intel Xeon).", "HSE06 single point, 4 runs (160 atoms): 415 to 471 s each on 16 vCPUs (AMD EPYC)."]}